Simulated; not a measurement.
{"formula": "MgTiSiO5", "space_group": "P1", "property": "elastic stiffness", "method": {"name": "r²SCAN, from the stresses under strains of about 1% with the atoms relaxed, at 0 K", "program": "dft", "known_error": "In our tests of r²SCAN on semiconductors and insulators without moments, the bulk modulus was typically 6% from the measured one (167 crystals), and the shear modulus 4%, mostly too high (57)."}, "notes": ["The constants are the independent ones, in Voigt's notation, with x along a and y in the plane of a and b.", "The first three moduli are a polycrystal's, as Hill's means of Reuss's and Voigt's bounds, and they give the sound speeds and the Debye temperature. The hydrostatic bulk modulus is a single crystal's, in the limit of zero pressure. The minimum conductivity is Cahill's estimate of what vibrations alone would carry in the same solid fully disordered, at high temperature, and isn't the crystal's.", "An elastically stable crystal can still have unstable vibrations.", "The remaining notes are on the crystal's structure and ground state.", "In a wide-gap oxide of Ti, V, Nb, Ta, Mo or W, the gap in r²SCAN is typically 0 to 15% below the measured edge of absorption, by our tests."], "caution": "Some of these results are doubtful; see the notes after them.", "values": {"bulk_modulus_GPa": 110, "shear_modulus_GPa": 77.4, "young_modulus_GPa": 188, "poisson_ratio": 0.21, "elastically_stable": true, "elastic_constants_GPa": {"C11": 300, "C12": 91.4, "C13": 53.7, "C22": 234, "C23": 71.2, "C33": 198, "C44": 84.5, "C55": 89.7, "C66": 71.7, "C14": 25.4, "C15": 38.6, "C16": -39.8, "C24": 26.2, "C25": 13.7, "C26": -48.8, "C34": 12.4, "C35": 23.5, "C36": -22.6, "C45": 6.0, "C46": 7.2, "C56": 15.4}, "density_g_per_cm3": 3.54, "hydrostatic_bulk_modulus_GPa": 89.9, "bulk_modulus_bounds_GPa": [89.9, 129], "shear_modulus_bounds_GPa": [71.1, 83.6], "universal_anisotropy_index": 1.3, "bulk_over_shear_modulus": 1.42, "young_moduli_along_x_y_z_GPa": [233, 168, 169], "linear_compressibilities_along_x_y_z_per_TPa": [3.1, 3.73, 4.3], "longitudinal_sound_speed_km_per_s": 7.76, "transverse_sound_speed_km_per_s": 4.68, "mean_sound_speed_km_per_s": 5.17, "debye_temperature_K": 701, "minimum_lattice_thermal_conductivity_W_per_m_K": 2.0}, "structure": {"cell": {"a": 5.16, "b": 5.388, "c": 6.988, "alpha": 105.23, "beta": 101.95, "gamma": 107.97}, "sites": [["Mg", "1a", 0, 0, 0], ["Mg", "1a", 0.3182, 0.5841, 0.4117], ["Ti", "1a", 0.6572, 0.2934, 0.2123], ["Ti", "1a", 0.6632, 0.2889, 0.7128], ["Si", "1a", 0.3476, 0.615, 0.9472], ["Si", "1a", 0.972, 0.9682, 0.4614], ["O", "1a", 0.0605, 0.4969, 0.7493], ["O", "1a", 0.2602, 0.0851, 0.6576], ["O", "1a", 0.3502, 0.4279, 0.102], ["O", "1a", 0.3545, 0.9152, 0.0861], ["O", "1a", 0.5616, 0.3636, 0.4515], ["O", "1a", 0.6319, 0.6474, 0.8722], ["O", "1a", 0.6882, 0.9348, 0.5368], ["O", "1a", 0.7587, 0.219, 0.9557], ["O", "1a", 0.9648, 0.6685, 0.3206], ["O", "1a", 0.9688, 0.1569, 0.3077]], "relaxed_in": "r²SCAN", "starting_structure": "a calculated one from the Alexandria database"}, "ground_state": {"method": "r²SCAN", "program": "dft", "energy_above_hull_meV_per_atom": 57, "magnetic_order": "none"}, "notes_on_the_results": {"notes": ["The crystal is so anisotropic that its polycrystal's bulk modulus, and what follows from that, is only a rough guide."]}, "run_times": {"this_property": ["r²SCAN relaxation in a fixed cell for the elastic constants, 13 runs (16 atoms, 120 k-points): from 15 s (5 steps) to 45 s (9 steps) on 16 vCPUs, summing to 5.9 min."]}}